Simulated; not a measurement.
{"material": "YRh on AlSb(001)", "family": "metallic compounds on III–V and II–VI semiconductors", "design": {"semiconductor": "AlSb", "face": "(001)", "contact": "YRh"}, "name": "YRh on AlSb(001)", "semiconductor": "AlSb", "semiconductor_face": "(001)", "contact": "YRh", "contact_structure": "relaxed from COD 2310893", "contact_space_group": "Pm-3m", "spin": "none, so any magnetic order is left out", "terminating_element": null, "segregated_element": null, "method": "Periodic cells of alternating semiconductor and contact, each with two interfaces and its own orientation of the contact, which takes the strain. The learned potential PET-MAD chose each cell's endings and arrangement. Our DFT code then relaxed all but the semiconductor's middle in r²SCAN (PAW, 480 eV). A barrier joins r²SCAN's Fermi level to the bulk's HSE06 band edges through the electrostatic potential in that middle, with spin–orbit coupling in the valence edge. It and the interface energy are means of the cell's two interfaces. The interface energy is against the bulk semiconductor and the strained contact, whose strain energy is the learned potential's, at the chemical potentials given, which are in the middle of any range that is left free, and against the pure element for any added atoms. That with no reservoir has each cell at the potentials that favour it least, of those that the two crystals allow. A relaxation has settled once its forces are under 0.12 eV/Å and the next step promises under 0.03 eV, or once they are under 0.35 eV/Å and two steps have gained under 0.03 eV.", "check_against_measurements": {"summary": "This method failed its comparison with measurements on such contacts. Against 47 published barriers of cleanly laid contacts on III–V crystals, nearly all pure metals and two on an antimony-covered face, it was 0.30 eV off (root mean square), and 0.19 eV too low on average. The difference between two contacts on one crystal was 0.22 eV off, which is worse than the 0.17 eV of predicting none, though the difference between two semiconductors under one metal did beat that. These compounds, the ordered alloys and interface energies are unchecked. So these values are this method's, and aren't known to be a real contact's.", "properties": {}}, "notes": ["every interface is clean and at 0 K; the search lets the outer 3 to 4 Å of each crystal mix, which for a reactive metal can take up most or all of the contact, as that may be only 11 Å thick", "the search is short and can miss the lowest arrangement, and the barriers have no image lowering or band bending", "the k-mesh is shifted to leave out the zone's centre, so states at a band's very edge aren't sampled; a negative barrier means that the Fermi level lies in the band, and its size is rough", "VASP supplied the band edges' small steps from the k-mesh to the true extrema, and the spin–orbit shift"], "caution": "Some of these results are doubtful; see the notes after them.", "electron_barrier_eV": 0.71, "hole_barrier_eV": 0.86, "hse06_band_gap_eV": 1.57, "interface_energy_J_per_m2": 0.11, "interface_energy_with_no_reservoir_J_per_m2": 0.42, "values_are": "means over the cells", "cells_without_a_result": 0, "barrier_standard_error_eV": 0.14, "barrier_standard_error_is": "from these cells' scatter", "chemical_potentials_against_the_elements_eV": {"Al": -0.27, "Sb": -0.27, "Y": -0.89, "Rh": -0.89}, "cells": [{"contact_face": "(100)", "contact_strains_percent": [1.1, 1.1], "area_angstrom2": 95.5, "formula": "Al40Rh32Sb42Y36", "electron_barrier_eV": 0.84, "hole_barrier_eV": 0.73, "interface_energy_J_per_m2": 0.13, "rough_electron_barriers_at_the_semiconductors_upper_and_lower_faces_from_the_field_in_its_middle_eV": [0.96, 0.72], "k_mesh": [4, 4, 1], "largest_force_eV_per_angstrom": 0.026, "relaxation_settled": true, "thickest_mixed_layer_angstrom": 2.8, "contact_atoms": 68, "contact_atoms_over_3.6_angstrom_from_the_semiconductors": 38, "structure_from_the_learned_potential": {"lattice_angstrom": [[4.37, 8.74, 0.0], [-8.74, 4.37, 0.0], [1.657, 4.52, 40.086]], "species": ["Rh", "Rh", "Rh", "Rh", "Rh", "Rh", "Rh", "Rh", "Al", "Al", "Al", "Al", "Sb", "Y", "Y", "Y", "Al", "Y", "Y", "Sb", "Sb", "Sb", "Sb", "Sb", "Al", "Al", "Al", "Al", "Al", "Sb", "Sb", "Sb", "Sb", "Sb", "Al", "Al", "Al", "Al", "Al", "Sb", "Sb", "Sb", "Sb", "Sb", "Al", "Al", "Al", "Al", "Al", "Sb", "Sb", "Sb", "Sb", "Sb", "Al", "Al", "Al", "Al", "Al", "Sb", "Sb", "Sb", "Sb", "Sb", "Al", "Al", "Al", "Al", "Al", "Sb", "Sb", "Sb", "Sb", "Sb", "Al", "Al", "Al", "Al", "Al", "Sb", "Sb", "Sb", "Sb", "Sb", "Al", "Al", "Al", "Al", "Al", "Sb", "Sb", "Sb", "Sb", "Sb", "Y", "Y", "Y", "Y", "Y", "Y", "Y", "Sb", "Rh", "Rh", "Rh", "Rh", "Rh", "Rh", "Rh", "Rh", "Y", "Y", "Y", "Y", "Y", "Y", "Y", "Y", "Rh", "Rh", "Rh", "Rh", "Rh", "Rh", "Rh", "Rh", "Y", "Y", "Y", "Y", "Y", "Y", "Y", "Y", "Rh", "Rh", "Rh", "Rh", "Rh", "Rh", "Rh", "Rh", "Y", "Y", "Y", "Y", "Y", "Y", "Y", "Y"], "cartesian_positions_angstrom": [[-4.383, 12.193, -14.346], [-3.15, 8.938, -14.314], [-6.259, 7.733, -14.228], [1.442, 6.66, -14.215], [-4.997, 4.76, -14.045], [-0.78, 2.315, -14.076], [-1.284, 6.402, -13.686], [-3.697, 2.108, -13.469], [-2.525, 4.326, -13.433], [-0.73, 8.812, -13.409], [0.416, 4.414, -13.217], [2.223, 8.81, -13.182], [-2.106, 11.363, -13.151], [-7.335, 5.711, -12.474], [-5.285, 10.274, -12.531], [-3.751, 6.925, -12.388], [-1.704, 2.328, -11.793], [-0.085, 6.672, -11.167], [-4.624, 2.359, -10.786], [2.014, 4.152, -10.37], [2.256, 8.737, -10.175], [-2.22, 4.501, -10.113], [-2.197, 8.769, -10.138], [-6.488, 4.538, -9.825], [-4.489, 8.766, -8.645], [0.013, 4.263, -8.553], [-0.036, 8.696, -8.479], [-8.729, 4.329, -8.468], [-4.337, 4.514, -8.351], [-4.354, 2.192, -6.975], [-4.357, 6.694, -6.926], [-4.396, 10.882, -6.978], [-0.02, 2.151, -6.946], [0.017, 6.484, -6.994], [2.185, 6.555, -5.408], [-2.185, 2.185, -5.408], [-2.185, 6.555, -5.408], [-2.185, 10.925, -5.408], [-6.555, 6.555, -5.408], [2.185, 8.74, -3.863], [-2.185, 4.37, -3.863], [-2.185, 8.74, -3.863], [-6.555, 4.37, -3.863], [2.185, 4.37, -3.863], [-4.37, 8.74, -2.318], [0.0, 0.0, -2.318], [0.0, 4.37, -2.318], [0.0, 8.74, -2.318], [-4.37, 4.37, -2.318], [-4.37, 10.925, -0.772], [0.0, 2.185, -0.772], [0.0, 6.555, -0.772], [-4.37, 2.185, -0.772], [-4.37, 6.555, -0.772], [-2.185, 6.555, 0.772], [-2.185, 10.925, 0.772], [-6.555, 6.555, 0.772], [2.185, 6.555, 0.772], [-2.185, 2.185, 0.772], [-2.185, 8.74, 2.318], [-6.555, 4.37, 2.318], [2.185, 4.37, 2.318], [2.185, 8.74, 2.318], [-2.185, 4.37, 2.318], [0.0, 4.37, 3.863], [0.0, 8.74, 3.863], [-4.37, 4.37, 3.863], [-4.37, 8.74, 3.863], [-4.37, 13.11, 3.863], [0.0, 6.555, 5.408], [-4.37, 2.185, 5.408], [-4.37, 6.555, 5.408], [-4.37, 10.925, 5.408], [0.0, 2.185, 5.408], [-6.544, 6.562, 6.94], [2.186, 6.515, 6.95], [-2.19, 2.226, 6.94], [-2.199, 6.543, 6.93], [-2.182, 10.932, 6.973], [2.181, 8.746, 8.412], [-2.169, 8.7, 8.486], [-6.55, 4.411, 8.517], [-2.208, 4.404, 8.533], [-6.544, 8.702, 8.538], [-0.049, 0.126, 9.976], [0.05, 8.61, 9.991], [-0.004, 4.417, 10.071], [-4.335, 8.783, 10.061], [-4.402, 4.202, 10.103], [-3.809, 6.492, 11.515], [-4.246, 11.083, 11.49], [-0.527, 2.254, 11.564], [-0.307, 10.667, 11.641], [0.465, 6.544, 11.721], [1.841, 9.1, 13.604], [-3.657, 3.895, 13.698], [-1.701, 7.662, 13.712], [-5.808, 10.017, 13.841], [-0.315, 4.434, 13.865], [-7.772, 5.601, 13.985], [-2.444, 11.047, 13.988], [-4.878, 6.896, 14.194], [0.728, 6.792, 15.395], [-4.74, 12.235, 15.471], [-1.439, 2.339, 15.463], [-0.254, 9.934, 15.418], [-5.709, 4.444, 15.546], [-3.598, 8.984, 15.53], [1.711, 3.544, 15.557], [-2.406, 5.633, 15.534], [1.851, 8.919, 17.129], [-5.81, 10.066, 17.256], [-2.503, 11.113, 17.305], [-1.386, 7.858, 17.179], [-0.341, 4.581, 17.261], [-8.011, 5.647, 17.304], [-4.69, 6.741, 17.272], [-3.58, 3.415, 17.177], [-1.416, 2.357, 18.946], [-4.701, 12.205, 18.961], [-5.786, 4.564, 18.927], [-0.315, 10.014, 18.922], [0.776, 6.76, 18.956], [-6.88, 7.845, 18.931], [-3.617, 8.934, 18.918], [-2.528, 5.664, 18.9], [1.865, 8.929, 20.592], [-5.784, 10.03, 20.686], [-2.511, 11.121, 20.702], [-1.42, 7.849, 20.582], [-0.315, 4.571, 20.616], [-7.969, 5.656, 20.682], [-4.708, 6.763, 20.608], [-3.606, 3.474, 20.561], [-1.423, 2.38, 22.304], [-4.695, 12.192, 22.371], [-5.78, 4.56, 22.336], [-0.32, 10.005, 22.299], [0.772, 6.768, 22.372], [-6.882, 7.872, 22.366], [-3.593, 8.931, 22.343], [-2.523, 5.668, 22.241], [1.829, 8.936, 23.97], [-5.707, 10.051, 24.155], [-2.407, 11.144, 24.191], [-1.483, 7.81, 23.939], [-0.338, 4.623, 23.973], [-8.025, 5.668, 24.084], [-4.715, 6.72, 23.932], [-3.57, 3.451, 23.884]]}, "structure_relaxed_in_r2scan": {"lattice_angstrom": [[4.37, 8.74, 0.0], [-8.74, 4.37, 0.0], [1.622, 4.654, 40.122]], "species": ["Rh", "Rh", "Rh", "Rh", "Rh", "Rh", "Rh", "Rh", "Al", "Al", "Al", "Al", "Sb", "Y", "Y", "Y", "Al", "Y", "Y", "Sb", "Sb", "Sb", "Sb", "Sb", "Al", "Al", "Al", "Al", "Al", "Sb", "Sb", "Sb", "Sb", "Sb", "Al", "Al", "Al", "Al", "Al", "Sb", "Sb", "Sb", "Sb", "Sb", "Al", "Al", "Al", "Al", "Al", "Sb", "Sb", "Sb", "Sb", "Sb", "Al", "Al", "Al", "Al", "Al", "Sb", "Sb", "Sb", "Sb", "Sb", "Al", "Al", "Al", "Al", "Al", "Sb", "Sb", "Sb", "Sb", "Sb", "Al", "Al", "Al", "Al", "Al", "Sb", "Sb", "Sb", "Sb", "Sb", "Al", "Al", "Al", "Al", "Al", "Sb", "Sb", "Sb", "Sb", "Sb", "Y", "Y", "Y", "Y", "Y", "Y", "Y", "Sb", "Rh", "Rh", "Rh", "Rh", "Rh", "Rh", "Rh", "Rh", "Y", "Y", "Y", "Y", "Y", "Y", "Y", "Y", "Rh", "Rh", "Rh", "Rh", "Rh", "Rh", "Rh", "Rh", "Y", "Y", "Y", "Y", "Y", "Y", "Y", "Y", "Rh", "Rh", "Rh", "Rh", "Rh", "Rh", "Rh", "Rh", "Y", "Y", "Y", "Y", "Y", "Y", "Y", "Y"], "cartesian_positions_angstrom": [[-4.38, 12.105, -14.333], [-3.062, 8.833, -14.289], [-6.252, 7.673, -14.224], [1.503, 6.649, -14.233], [-4.973, 4.684, -14.059], [-0.772, 2.304, -14.068], [-1.216, 6.401, -13.632], [-3.661, 2.136, -13.456], [-2.484, 4.334, -13.497], [-0.531, 8.772, -13.591], [0.446, 4.421, -13.238], [2.273, 8.804, -13.177], [-2.089, 11.273, -13.179], [-7.321, 5.681, -12.473], [-5.259, 10.228, -12.511], [-3.782, 6.865, -12.413], [-1.68, 2.342, -11.772], [-0.088, 6.707, -11.171], [-4.653, 2.364, -10.808], [2.005, 4.189, -10.317], [2.223, 8.783, -10.163], [-2.247, 4.512, -10.13], [-2.226, 8.744, -10.14], [-6.521, 4.506, -9.807], [-4.492, 8.788, -8.638], [-0.024, 4.29, -8.553], [-0.075, 8.708, -8.467], [-8.762, 4.355, -8.449], [-4.362, 4.51, -8.348], [-4.36, 2.197, -6.962], [-4.357, 6.701, -6.922], [-4.396, 10.892, -6.965], [-0.023, 2.177, -6.936], [0.012, 6.498, -6.975], [2.185, 6.555, -5.408], [-2.185, 2.185, -5.408], [-2.185, 6.555, -5.408], [-2.185, 10.925, -5.408], [-6.555, 6.555, -5.408], [2.185, 8.74, -3.863], [-2.185, 4.37, -3.863], [-2.185, 8.74, -3.863], [-6.555, 4.37, -3.863], [2.185, 4.37, -3.863], [-4.37, 8.74, -2.318], [0.0, 0.0, -2.318], [0.0, 4.37, -2.318], [0.0, 8.74, -2.318], [-4.37, 4.37, -2.318], [-4.37, 10.925, -0.772], [0.0, 2.185, -0.772], [0.0, 6.555, -0.772], [-4.37, 2.185, -0.772], [-4.37, 6.555, -0.772], [-2.185, 6.555, 0.772], [-2.185, 10.925, 0.772], [-6.555, 6.555, 0.772], [2.185, 6.555, 0.772], [-2.185, 2.185, 0.772], [-2.185, 8.74, 2.318], [-6.555, 4.37, 2.318], [2.185, 4.37, 2.318], [2.185, 8.74, 2.318], [-2.185, 4.37, 2.318], [0.0, 4.37, 3.863], [0.0, 8.74, 3.863], [-4.37, 4.37, 3.863], [-4.37, 8.74, 3.863], [-4.37, 13.11, 3.863], [0.0, 6.555, 5.408], [-4.37, 2.185, 5.408], [-4.37, 6.555, 5.408], [-4.37, 10.925, 5.408], [0.0, 2.185, 5.408], [-6.542, 6.563, 6.944], [2.186, 6.532, 6.949], [-2.187, 2.218, 6.943], [-2.203, 6.554, 6.935], [-2.18, 10.94, 6.978], [2.177, 8.75, 8.422], [-2.179, 8.711, 8.489], [-6.546, 4.414, 8.517], [-2.213, 4.404, 8.512], [-6.542, 8.718, 8.513], [-0.043, 0.128, 9.979], [0.036, 8.62, 9.997], [-0.004, 4.431, 10.029], [-4.351, 8.831, 10.065], [-4.392, 4.252, 10.108], [-3.795, 6.548, 11.525], [-4.272, 11.11, 11.515], [-0.442, 2.281, 11.53], [-0.253, 10.706, 11.608], [0.432, 6.531, 11.667], [1.833, 9.099, 13.623], [-3.61, 3.794, 13.773], [-1.64, 7.616, 13.744], [-5.812, 10.035, 13.869], [-0.278, 4.429, 13.888], [-7.79, 5.579, 13.968], [-2.406, 11.001, 13.975], [-4.82, 6.83, 14.251], [0.723, 6.744, 15.458], [-4.696, 12.205, 15.494], [-1.437, 2.361, 15.483], [-0.271, 9.917, 15.474], [-5.687, 4.509, 15.535], [-3.646, 8.9, 15.531], [1.802, 3.477, 15.566], [-2.501, 5.683, 15.541], [1.855, 8.906, 17.105], [-5.812, 10.053, 17.266], [-2.515, 11.108, 17.312], [-1.395, 7.853, 17.194], [-0.338, 4.576, 17.274], [-8.008, 5.638, 17.298], [-4.696, 6.743, 17.342], [-3.591, 3.418, 17.189], [-1.415, 2.356, 18.949], [-4.701, 12.197, 18.972], [-5.795, 4.552, 18.953], [-0.316, 10.016, 18.94], [0.777, 6.756, 18.975], [-6.89, 7.843, 18.955], [-3.617, 8.947, 18.955], [-2.518, 5.662, 18.933], [1.866, 8.928, 20.585], [-5.783, 10.028, 20.713], [-2.514, 11.115, 20.72], [-1.422, 7.84, 20.602], [-0.311, 4.568, 20.63], [-7.974, 5.654, 20.688], [-4.711, 6.766, 20.656], [-3.605, 3.472, 20.57], [-1.41, 2.378, 22.305], [-4.688, 12.196, 22.384], [-5.802, 4.559, 22.319], [-0.327, 9.983, 22.293], [0.795, 6.759, 22.362], [-6.879, 7.861, 22.372], [-3.604, 8.935, 22.354], [-2.528, 5.652, 22.258], [1.856, 8.906, 23.964], [-5.708, 10.032, 24.187], [-2.426, 11.153, 24.206], [-1.478, 7.807, 23.951], [-0.354, 4.62, 23.973], [-8.013, 5.679, 24.113], [-4.703, 6.672, 23.96], [-3.598, 3.386, 23.874]]}}, {"contact_face": "(110)", "contact_strains_percent": [1.1, -4.6], "area_angstrom2": 95.5, "formula": "Al40Rh33Sb40Y35", "electron_barrier_eV": 0.87, "hole_barrier_eV": 0.7, "interface_energy_J_per_m2": 0.08, "rough_electron_barriers_at_the_semiconductors_upper_and_lower_faces_from_the_field_in_its_middle_eV": [0.96, 0.79], "k_mesh": [4, 4, 1], "largest_force_eV_per_angstrom": 0.05, "relaxation_settled": true, "thickest_mixed_layer_angstrom": 2.9, "contact_atoms": 68, "contact_atoms_over_3.6_angstrom_from_the_semiconductors": 31, "structure_from_the_learned_potential": {"lattice_angstrom": [[4.37, 8.74, 0.0], [-8.74, 4.37, 0.0], [-1.017, -3.457, 38.719]], "species": ["Y", "Y", "Y", "Y", "Y", "Rh", "Rh", "Rh", "Rh", "Y", "Rh", "Rh", "Al", "Rh", "Rh", "Rh", "Rh", "Al", "Y", "Rh", "Y", "Y", "Y", "Al", "Al", "Rh", "Y", "Sb", "Y", "Sb", "Sb", "Sb", "Sb", "Al", "Al", "Al", "Al", "Al", "Sb", "Sb", "Sb", "Sb", "Sb", "Al", "Al", "Al", "Al", "Al", "Sb", "Sb", "Sb", "Sb", "Sb", "Al", "Al", "Al", "Al", "Al", "Sb", "Sb", "Sb", "Sb", "Sb", "Al", "Al", "Al", "Al", "Al", "Sb", "Sb", "Sb", "Sb", "Sb", "Al", "Al", "Al", "Al", "Al", "Sb", "Sb", "Sb", "Sb", "Sb", "Al", "Al", "Al", "Al", "Al", "Sb", "Sb", "Sb", "Sb", "Sb", "Al", "Al", "Al", "Al", "Sb", "Y", "Al", "Sb", "Sb", "Y", "Y", "Rh", "Y", "Rh", "Y", "Sb", "Sb", "Rh", "Al", "Y", "Y", "Rh", "Rh", "Rh", "Rh", "Rh", "Y", "Y", "Y", "Y", "Rh", "Rh", "Rh", "Rh", "Rh", "Rh", "Rh", "Y", "Y", "Y", "Y", "Y", "Y", "Rh", "Rh", "Rh", "Rh", "Rh", "Rh", "Y", "Y", "Y", "Y", "Y", "Y"], "cartesian_positions_angstrom": [[2.937, 6.363, -15.826], [-2.777, 9.477, -15.775], [-0.011, 7.874, -15.679], [0.698, 2.057, -15.638], [-5.205, 4.908, -15.641], [-3.29, 12.261, -15.675], [2.52, 9.337, -15.612], [-5.287, 7.831, -15.544], [-0.316, 10.798, -15.564], [-2.253, 3.592, -15.385], [0.336, 4.967, -15.482], [-2.535, 6.593, -15.417], [4.052, 8.608, -13.653], [1.706, 7.059, -13.602], [-4.337, 10.363, -13.529], [-0.801, 2.536, -13.324], [-4.107, 5.568, -13.333], [-3.565, 7.957, -13.382], [-6.696, 8.383, -13.192], [-6.872, 5.497, -13.097], [-1.919, 11.473, -12.881], [1.133, 9.486, -12.842], [-0.934, 6.018, -12.81], [-2.873, 3.7, -12.365], [2.975, 6.588, -11.528], [-4.125, 9.041, -11.048], [-0.056, 2.124, -10.896], [-1.503, 8.739, -11.011], [-4.546, 6.374, -10.83], [-6.62, 4.198, -10.153], [2.002, 4.371, -10.111], [-2.15, 4.516, -9.88], [2.313, 8.681, -9.957], [-0.045, 8.732, -8.718], [-4.281, 8.811, -8.652], [-4.456, 4.279, -8.432], [-8.646, 4.279, -8.411], [0.017, 4.478, -8.309], [-4.384, 2.078, -6.986], [-4.374, 6.596, -7.022], [-4.357, 10.853, -6.92], [0.015, 2.171, -6.944], [-0.011, 6.7, -6.936], [2.185, 6.555, -5.408], [-2.185, 2.185, -5.408], [-2.185, 6.555, -5.408], [-2.185, 10.925, -5.408], [-6.555, 6.555, -5.408], [2.185, 8.74, -3.863], [-2.185, 4.37, -3.863], [-2.185, 8.74, -3.863], [-6.555, 4.37, -3.863], [2.185, 4.37, -3.863], [-4.37, 8.74, -2.318], [0.0, 0.0, -2.318], [0.0, 4.37, -2.318], [0.0, 8.74, -2.318], [-4.37, 4.37, -2.318], [-4.37, 10.925, -0.772], [0.0, 2.185, -0.772], [0.0, 6.555, -0.772], [-4.37, 2.185, -0.772], [-4.37, 6.555, -0.772], [-2.185, 6.555, 0.772], [-2.185, 10.925, 0.772], [-6.555, 6.555, 0.772], [2.185, 6.555, 0.772], [-2.185, 2.185, 0.772], [-2.185, 8.74, 2.318], [-6.555, 4.37, 2.318], [2.185, 4.37, 2.318], [2.185, 8.74, 2.318], [-2.185, 4.37, 2.318], [0.0, 4.37, 3.863], [0.0, 8.74, 3.863], [-4.37, 4.37, 3.863], [-4.37, 8.74, 3.863], [-4.37, 13.11, 3.863], [0.0, 6.555, 5.408], [-4.37, 2.185, 5.408], [-4.37, 6.555, 5.408], [-4.37, 10.925, 5.408], [0.0, 2.185, 5.408], [-6.547, 6.647, 7.036], [2.18, 6.426, 6.96], [-2.193, 2.17, 6.898], [-2.181, 6.646, 6.907], [-2.179, 10.918, 6.949], [2.07, 8.69, 8.364], [-2.174, 4.403, 8.353], [-2.347, 8.772, 8.52], [-6.588, 4.361, 8.492], [-6.299, 8.789, 8.757], [0.023, 4.443, 9.85], [-4.575, 12.632, 9.885], [-0.094, 8.729, 9.925], [-4.261, 4.707, 9.969], [-0.166, 2.034, 11.129], [-3.273, 7.583, 11.179], [-5.15, 10.311, 11.217], [-4.523, 2.28, 11.502], [-0.214, 6.48, 11.709], [-6.592, 4.496, 11.818], [-2.066, 4.077, 12.925], [2.011, 6.303, 13.153], [1.693, 3.556, 13.173], [-4.186, 9.132, 13.211], [1.42, 9.046, 13.199], [-4.454, 6.109, 13.546], [-4.368, 11.875, 13.603], [-0.602, 1.634, 13.676], [-1.812, 9.902, 13.635], [0.037, 6.545, 15.392], [-4.996, 3.6, 15.585], [-0.28, 9.464, 15.647], [2.631, 8.14, 15.706], [0.421, 3.756, 15.716], [-3.065, 10.932, 15.715], [-2.544, 5.104, 15.651], [-2.856, 7.989, 15.694], [-7.83, 5.256, 15.833], [-5.725, 9.627, 15.772], [-2.082, 2.255, 15.939], [-5.458, 6.743, 15.891], [-1.377, 7.315, 18.089], [-3.604, 2.955, 18.222], [-4.283, 8.798, 18.13], [-6.458, 4.379, 18.183], [1.503, 5.924, 18.084], [-0.654, 1.486, 18.259], [-3.963, 5.833, 18.158], [-1.714, 10.233, 18.166], [-6.87, 7.394, 18.256], [-4.641, 11.728, 18.198], [-1.008, 4.482, 18.156], [1.144, 8.734, 18.186], [-2.463, 5.124, 20.556], [-0.282, 9.522, 20.674], [-5.348, 6.605, 20.552], [-3.208, 10.962, 20.629], [0.394, 3.716, 20.605], [2.594, 8.081, 20.684], [-5.017, 3.675, 20.688], [-2.816, 8.084, 20.538], [-7.945, 5.113, 20.662], [-5.76, 9.567, 20.611], [-2.125, 2.197, 20.724], [0.073, 6.654, 20.683]]}, "structure_relaxed_in_r2scan": {"lattice_angstrom": [[4.37, 8.74, 0.0], [-8.74, 4.37, 0.0], [-1.025, -3.466, 38.699]], "species": ["Y", "Y", "Y", "Y", "Y", "Rh", "Rh", "Rh", "Rh", "Y", "Rh", "Rh", "Al", "Rh", "Rh", "Rh", "Rh", "Al", "Y", "Rh", "Y", "Y", "Y", "Al", "Al", "Rh", "Y", "Sb", "Y", "Sb", "Sb", "Sb", "Sb", "Al", "Al", "Al", "Al", "Al", "Sb", "Sb", "Sb", "Sb", "Sb", "Al", "Al", "Al", "Al", "Al", "Sb", "Sb", "Sb", "Sb", "Sb", "Al", "Al", "Al", "Al", "Al", "Sb", "Sb", "Sb", "Sb", "Sb", "Al", "Al", "Al", "Al", "Al", "Sb", "Sb", "Sb", "Sb", "Sb", "Al", "Al", "Al", "Al", "Al", "Sb", "Sb", "Sb", "Sb", "Sb", "Al", "Al", "Al", "Al", "Al", "Sb", "Sb", "Sb", "Sb", "Sb", "Al", "Al", "Al", "Al", "Sb", "Y", "Al", "Sb", "Sb", "Y", "Y", "Rh", "Y", "Rh", "Y", "Sb", "Sb", "Rh", "Al", "Y", "Y", "Rh", "Rh", "Rh", "Rh", "Rh", "Y", "Y", "Y", "Y", "Rh", "Rh", "Rh", "Rh", "Rh", "Rh", "Rh", "Y", "Y", "Y", "Y", "Y", "Y", "Rh", "Rh", "Rh", "Rh", "Rh", "Rh", "Y", "Y", "Y", "Y", "Y", "Y"], "cartesian_positions_angstrom": [[2.965, 6.385, -15.843], [-2.758, 9.48, -15.77], [-0.001, 7.88, -15.691], [0.704, 2.046, -15.632], [-5.192, 4.924, -15.622], [-3.27, 12.269, -15.678], [2.512, 9.343, -15.598], [-5.263, 7.864, -15.544], [-0.305, 10.805, -15.533], [-2.242, 3.585, -15.376], [0.343, 4.968, -15.509], [-2.521, 6.606, -15.383], [4.047, 8.584, -13.686], [1.688, 7.043, -13.622], [-4.327, 10.352, -13.521], [-0.819, 2.514, -13.301], [-4.116, 5.532, -13.305], [-3.6, 7.936, -13.408], [-6.704, 8.392, -13.204], [-6.895, 5.506, -13.061], [-1.935, 11.497, -12.874], [1.141, 9.484, -12.836], [-0.921, 6.021, -12.843], [-2.823, 3.716, -12.352], [2.942, 6.628, -11.565], [-4.158, 9.074, -11.058], [-0.046, 2.12, -10.875], [-1.54, 8.747, -11.004], [-4.564, 6.374, -10.826], [-6.614, 4.193, -10.108], [1.998, 4.393, -10.12], [-2.163, 4.524, -9.87], [2.332, 8.668, -9.924], [-0.05, 8.71, -8.73], [-4.287, 8.81, -8.659], [-4.462, 4.276, -8.415], [-8.627, 4.281, -8.387], [0.022, 4.475, -8.314], [-4.385, 2.072, -6.981], [-4.373, 6.597, -7.015], [-4.357, 10.844, -6.913], [0.014, 2.18, -6.937], [-0.011, 6.686, -6.927], [2.185, 6.555, -5.408], [-2.185, 2.185, -5.408], [-2.185, 6.555, -5.408], [-2.185, 10.925, -5.408], [-6.555, 6.555, -5.408], [2.185, 8.74, -3.863], [-2.185, 4.37, -3.863], [-2.185, 8.74, -3.863], [-6.555, 4.37, -3.863], [2.185, 4.37, -3.863], [-4.37, 8.74, -2.318], [0.0, 0.0, -2.318], [0.0, 4.37, -2.318], [0.0, 8.74, -2.318], [-4.37, 4.37, -2.318], [-4.37, 10.925, -0.772], [0.0, 2.185, -0.772], [0.0, 6.555, -0.772], [-4.37, 2.185, -0.772], [-4.37, 6.555, -0.772], [-2.185, 6.555, 0.772], [-2.185, 10.925, 0.772], [-6.555, 6.555, 0.772], [2.185, 6.555, 0.772], [-2.185, 2.185, 0.772], [-2.185, 8.74, 2.318], [-6.555, 4.37, 2.318], [2.185, 4.37, 2.318], [2.185, 8.74, 2.318], [-2.185, 4.37, 2.318], [0.0, 4.37, 3.863], [0.0, 8.74, 3.863], [-4.37, 4.37, 3.863], [-4.37, 8.74, 3.863], [-4.37, 13.11, 3.863], [0.0, 6.555, 5.408], [-4.37, 2.185, 5.408], [-4.37, 6.555, 5.408], [-4.37, 10.925, 5.408], [0.0, 2.185, 5.408], [-6.557, 6.634, 7.039], [2.176, 6.423, 6.97], [-2.19, 2.153, 6.901], [-2.178, 6.625, 6.921], [-2.176, 10.907, 6.955], [2.076, 8.684, 8.388], [-2.172, 4.374, 8.346], [-2.333, 8.762, 8.523], [-6.592, 4.346, 8.493], [-6.316, 8.763, 8.742], [0.015, 4.428, 9.861], [-4.563, 12.615, 9.909], [-0.087, 8.739, 9.956], [-4.266, 4.737, 9.931], [-0.156, 2.04, 11.16], [-3.306, 7.572, 11.184], [-5.15, 10.325, 11.247], [-4.491, 2.316, 11.52], [-0.238, 6.482, 11.681], [-6.589, 4.491, 11.84], [-2.002, 4.122, 12.994], [1.978, 6.304, 13.145], [1.736, 3.55, 13.192], [-4.193, 9.187, 13.241], [1.393, 9.064, 13.23], [-4.456, 6.083, 13.538], [-4.427, 11.918, 13.589], [-0.627, 1.641, 13.718], [-1.819, 9.94, 13.616], [0.052, 6.546, 15.437], [-4.988, 3.613, 15.586], [-0.278, 9.472, 15.636], [2.647, 8.13, 15.696], [0.406, 3.773, 15.707], [-3.059, 10.973, 15.64], [-2.545, 5.122, 15.65], [-2.856, 8.005, 15.669], [-7.816, 5.256, 15.836], [-5.722, 9.627, 15.784], [-2.086, 2.256, 15.964], [-5.447, 6.731, 15.856], [-1.372, 7.328, 18.072], [-3.595, 2.95, 18.225], [-4.278, 8.802, 18.118], [-6.447, 4.403, 18.178], [1.508, 5.932, 18.109], [-0.649, 1.504, 18.258], [-3.952, 5.843, 18.142], [-1.714, 10.242, 18.158], [-6.866, 7.398, 18.246], [-4.628, 11.737, 18.195], [-1.006, 4.497, 18.16], [1.141, 8.732, 18.202], [-2.457, 5.131, 20.556], [-0.284, 9.528, 20.683], [-5.343, 6.604, 20.531], [-3.194, 10.967, 20.628], [0.402, 3.721, 20.583], [2.59, 8.086, 20.676], [-5.008, 3.683, 20.684], [-2.808, 8.087, 20.521], [-7.946, 5.116, 20.661], [-5.752, 9.568, 20.593], [-2.129, 2.197, 20.706], [0.072, 6.658, 20.684]]}}, {"contact_face": "(210)", "contact_strains_percent": [4.5, -6.6], "area_angstrom2": 76.4, "formula": "Al30Rh24Sb32Y28", "electron_barrier_eV": 0.43, "hole_barrier_eV": 1.14, "interface_energy_J_per_m2": 0.12, "rough_electron_barriers_at_the_semiconductors_upper_and_lower_faces_from_the_field_in_its_middle_eV": [0.51, 0.34], "k_mesh": [4, 4, 1], "largest_force_eV_per_angstrom": 0.035, "relaxation_settled": true, "thickest_mixed_layer_angstrom": 2.8, "contact_atoms": 52, "contact_atoms_over_3.6_angstrom_from_the_semiconductors": 25, "structure_from_the_learned_potential": {"lattice_angstrom": [[-8.74, 0.0, 0.0], [-4.37, -8.74, 0.0], [1.74, 3.762, 37.068]], "species": ["Y", "Y", "Y", "Rh", "Rh", "Rh", "Y", "Y", "Y", "Rh", "Rh", "Al", "Al", "Rh", "Y", "Y", "Y", "Sb", "Sb", "Y", "Sb", "Sb", "Al", "Al", "Al", "Al", "Sb", "Sb", "Sb", "Sb", "Al", "Al", "Al", "Al", "Sb", "Sb", "Sb", "Sb", "Al", "Al", "Al", "Al", "Sb", "Sb", "Sb", "Sb", "Al", "Al", "Al", "Al", "Sb", "Sb", "Sb", "Sb", "Al", "Al", "Al", "Al", "Sb", "Sb", "Sb", "Sb", "Al", "Al", "Al", "Al", "Sb", "Sb", "Sb", "Sb", "Al", "Al", "Y", "Al", "Sb", "Sb", "Al", "Sb", "Y", "Rh", "Y", "Sb", "Rh", "Rh", "Y", "Y", "Y", "Rh", "Rh", "Rh", "Y", "Y", "Y", "Rh", "Rh", "Rh", "Y", "Y", "Y", "Rh", "Rh", "Rh", "Y", "Y", "Y", "Rh", "Rh", "Rh", "Y", "Y", "Y", "Rh", "Rh", "Rh"], "cartesian_positions_angstrom": [[-9.422, -7.306, -15.332], [-2.282, -4.477, -15.292], [-3.645, -1.523, -15.216], [-5.215, -3.819, -14.585], [-6.492, -0.97, -14.474], [-3.716, -6.81, -14.188], [-7.93, -3.285, -13.818], [-0.694, -0.39, -13.593], [-6.548, -6.143, -13.598], [-9.771, -5.629, -13.052], [-8.184, -8.385, -12.997], [-10.759, -7.969, -12.757], [-1.868, -3.036, -12.622], [-3.709, -4.552, -12.555], [-4.963, -2.026, -12.054], [-4.179, -6.606, -10.836], [-8.824, -6.532, -10.75], [-2.27, -0.084, -10.646], [-6.436, -4.416, -10.48], [-8.691, -2.22, -10.373], [-2.298, -4.298, -10.138], [-6.514, -0.064, -9.937], [-4.175, -0.113, -8.579], [-4.472, -4.275, -8.539], [-4.551, -8.666, -8.476], [-8.645, -4.446, -8.451], [-4.389, -6.48, -6.976], [-8.717, -6.651, -6.988], [-8.746, -2.181, -6.978], [-4.371, -2.18, -6.94], [-6.555, -2.185, -5.408], [-2.185, -2.185, -5.408], [-6.555, -6.555, -5.408], [-10.925, -6.555, -5.408], [-10.925, -8.74, -3.863], [-6.555, -8.74, -3.863], [-6.555, -4.37, -3.863], [-2.185, -4.37, -3.863], [-4.37, -4.37, -2.318], [-8.74, -4.37, -2.318], [0.0, 0.0, -2.318], [-4.37, 0.0, -2.318], [-4.37, -2.185, -0.772], [-8.74, -2.185, -0.772], [-4.37, -6.555, -0.772], [-8.74, -6.555, -0.772], [-10.925, -6.555, 0.772], [-6.555, -6.555, 0.772], [-6.555, -2.185, 0.772], [-2.185, -2.185, 0.772], [-2.185, -4.37, 2.318], [-6.555, -4.37, 2.318], [-10.925, -8.74, 2.318], [-6.555, -8.74, 2.318], [-4.37, 0.0, 3.863], [0.0, 0.0, 3.863], [-4.37, -4.37, 3.863], [-8.74, -4.37, 3.863], [-8.74, -6.555, 5.408], [-4.37, -6.555, 5.408], [-4.37, -2.185, 5.408], [-8.74, -2.185, 5.408], [-2.192, -2.332, 6.949], [-6.557, -2.15, 6.93], [-10.93, -6.473, 6.954], [-6.557, -6.566, 6.913], [-10.622, -8.655, 8.459], [-2.283, -0.05, 8.43], [-6.432, -4.406, 8.466], [-2.436, -4.399, 8.7], [-8.628, -0.176, 9.511], [-8.747, -4.228, 9.702], [-4.53, -2.168, 9.735], [-7.035, -8.304, 11.132], [-8.369, -2.132, 11.284], [-4.623, -6.967, 11.333], [-5.964, -4.613, 11.368], [-8.435, -6.028, 11.772], [-10.493, -8.307, 11.867], [-5.858, -2.298, 12.048], [-2.329, -4.544, 12.417], [-3.432, -1.582, 12.78], [-4.817, -4.249, 13.615], [-12.148, -6.998, 13.644], [-0.483, -0.704, 13.974], [-7.737, -3.62, 14.04], [-6.329, -6.564, 14.11], [-9.297, -5.915, 14.605], [-1.926, -3.024, 14.843], [-3.273, -0.116, 14.993], [-10.595, -8.248, 15.603], [-4.828, -2.396, 15.635], [-3.327, -5.318, 15.789], [-6.287, -4.751, 16.376], [-7.795, -1.858, 16.32], [-4.829, -7.699, 16.385], [-9.182, -4.2, 17.126], [-1.897, -1.276, 17.191], [-7.725, -7.052, 17.179], [-3.382, -3.577, 18.026], [-4.819, -0.668, 17.939], [-10.671, -6.517, 17.979], [-6.272, -3.002, 18.69], [-7.742, -0.094, 18.701], [-4.822, -5.914, 18.799], [-9.182, -2.429, 19.464], [-6.283, -8.242, 19.492], [-7.711, -5.328, 19.486], [-3.404, -1.848, 20.284], [-9.192, -7.641, 20.187], [-10.64, -4.725, 20.348], [-6.237, -1.232, 21.03], [-12.084, -7.087, 21.092], [-4.766, -4.166, 21.182]]}, "structure_relaxed_in_r2scan": {"lattice_angstrom": [[-8.74, 0.0, 0.0], [-4.37, -8.74, 0.0], [1.788, 3.77, 37.137]], "species": ["Y", "Y", "Y", "Rh", "Rh", "Rh", "Y", "Y", "Y", "Rh", "Rh", "Al", "Al", "Rh", "Y", "Y", "Y", "Sb", "Sb", "Y", "Sb", "Sb", "Al", "Al", "Al", "Al", "Sb", "Sb", "Sb", "Sb", "Al", "Al", "Al", "Al", "Sb", "Sb", "Sb", "Sb", "Al", "Al", "Al", "Al", "Sb", "Sb", "Sb", "Sb", "Al", "Al", "Al", "Al", "Sb", "Sb", "Sb", "Sb", "Al", "Al", "Al", "Al", "Sb", "Sb", "Sb", "Sb", "Al", "Al", "Al", "Al", "Sb", "Sb", "Sb", "Sb", "Al", "Al", "Y", "Al", "Sb", "Sb", "Al", "Sb", "Y", "Rh", "Y", "Sb", "Rh", "Rh", "Y", "Y", "Y", "Rh", "Rh", "Rh", "Y", "Y", "Y", "Rh", "Rh", "Rh", "Y", "Y", "Y", "Rh", "Rh", "Rh", "Y", "Y", "Y", "Rh", "Rh", "Rh", "Y", "Y", "Y", "Rh", "Rh", "Rh"], "cartesian_positions_angstrom": [[-9.5, -7.342, -15.416], [-2.375, -4.505, -15.263], [-3.718, -1.565, -15.286], [-5.291, -3.86, -14.563], [-6.564, -1.017, -14.516], [-3.746, -6.89, -14.247], [-7.966, -3.374, -13.819], [-0.758, -0.499, -13.629], [-6.539, -6.231, -13.58], [-9.832, -5.725, -13.155], [-8.264, -8.43, -13.099], [-10.848, -8.056, -12.753], [-1.856, -3.258, -12.515], [-3.806, -4.672, -12.467], [-4.964, -2.073, -12.139], [-4.203, -6.704, -10.744], [-8.926, -6.453, -10.822], [-2.355, -0.044, -10.883], [-6.431, -4.428, -10.633], [-8.727, -2.126, -10.356], [-2.356, -4.285, -10.003], [-6.444, -0.109, -9.927], [-4.061, -0.063, -8.661], [-4.586, -4.238, -8.548], [-4.455, -8.676, -8.372], [-8.612, -4.411, -8.447], [-4.383, -6.438, -6.951], [-8.706, -6.634, -6.993], [-8.732, -2.188, -6.917], [-4.373, -2.121, -6.962], [-6.555, -2.185, -5.408], [-2.185, -2.185, -5.408], [-6.555, -6.555, -5.408], [-10.925, -6.555, -5.408], [-10.925, -8.74, -3.863], [-6.555, -8.74, -3.863], [-6.555, -4.37, -3.863], [-2.185, -4.37, -3.863], [-4.37, -4.37, -2.318], [-8.74, -4.37, -2.318], [0.0, 0.0, -2.318], [-4.37, 0.0, -2.318], [-4.37, -2.185, -0.772], [-8.74, -2.185, -0.772], [-4.37, -6.555, -0.772], [-8.74, -6.555, -0.772], [-10.925, -6.555, 0.772], [-6.555, -6.555, 0.772], [-6.555, -2.185, 0.772], [-2.185, -2.185, 0.772], [-2.185, -4.37, 2.318], [-6.555, -4.37, 2.318], [-10.925, -8.74, 2.318], [-6.555, -8.74, 2.318], [-4.37, 0.0, 3.863], [0.0, 0.0, 3.863], [-4.37, -4.37, 3.863], [-8.74, -4.37, 3.863], [-8.74, -6.555, 5.408], [-4.37, -6.555, 5.408], [-4.37, -2.185, 5.408], [-8.74, -2.185, 5.408], [-2.189, -2.298, 6.955], [-6.553, -2.122, 6.945], [-10.92, -6.471, 6.981], [-6.547, -6.541, 6.93], [-10.6, -8.651, 8.485], [-2.252, -0.037, 8.426], [-6.408, -4.368, 8.467], [-2.417, -4.353, 8.675], [-8.598, -0.158, 9.566], [-8.732, -4.157, 9.718], [-4.519, -2.145, 9.821], [-7.043, -8.202, 11.113], [-8.277, -2.095, 11.316], [-4.56, -6.953, 11.341], [-5.98, -4.641, 11.414], [-8.493, -5.962, 11.726], [-10.331, -8.308, 12.147], [-5.79, -2.367, 12.123], [-2.468, -4.575, 12.423], [-3.311, -1.576, 12.667], [-4.935, -4.406, 13.685], [-12.243, -7.049, 13.718], [-0.454, -0.736, 14.005], [-7.817, -3.687, 14.032], [-6.433, -6.642, 14.134], [-9.399, -5.928, 14.528], [-2.0, -3.031, 14.811], [-3.458, -0.167, 14.907], [-10.637, -8.232, 15.721], [-4.891, -2.418, 15.534], [-3.36, -5.326, 15.854], [-6.288, -4.804, 16.407], [-7.796, -1.89, 16.335], [-4.866, -7.718, 16.42], [-9.204, -4.236, 17.145], [-1.942, -1.307, 17.152], [-7.735, -7.091, 17.207], [-3.408, -3.573, 18.045], [-4.816, -0.702, 17.945], [-10.678, -6.522, 18.067], [-6.288, -3.015, 18.681], [-7.798, -0.131, 18.751], [-4.85, -5.926, 18.831], [-9.24, -2.451, 19.482], [-6.291, -8.278, 19.504], [-7.752, -5.356, 19.498], [-3.424, -1.858, 20.326], [-9.218, -7.684, 20.224], [-10.678, -4.755, 20.384], [-6.249, -1.268, 21.065], [-12.093, -7.138, 21.13], [-4.802, -4.176, 21.192]]}}], "notes_on_the_results": {"notes": ["in all of its cells the two crystals have mixed, so the interface isn't abrupt: the barrier there is that of the mixed layer found, and not of the contact's own crystal and face, and the interface energy includes the heat of that reaction, as far as this thin cell and short search let it go", "the search could add or remove atoms at the chemical potentials given, as if from a reservoir, and the interface energy includes what that gained; had the two crystals been their only source, with pure elements left over, the same cells would give 0.42 J/m², or less if those elements reacted in turn"]}, "run_times": ["structure search with the learned potential PET-MAD, 4 runs (114 to 159 atoms): 683 to 1,044 s each on 16 vCPUs (AMD EPYC).", "r²SCAN relaxation in our DFT code, 3 runs (114 to 150 atoms): 131 to 757 s each on 16 vCPUs (AMD EPYC, Intel Xeon).", "r²SCAN single point in our DFT code (150 atoms): 516 s on 60 vCPUs (Intel Xeon).", "r²SCAN single point in our DFT code (148 atoms): 125 s on 60 vCPUs (AMD EPYC).", "r²SCAN single point in our DFT code (114 atoms): 157 s on 16 vCPUs (AMD EPYC)."]}